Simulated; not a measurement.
{"material": "amorphous SiO₂/largely crystalline HfO₂ with an oxide layer of 50% Nb and 50% Ti", "family": "dipole layers between amorphous silica and largely crystalline hafnia", "design": {"dopant": "Nb", "codopant": "Ti", "share": 50}, "added_cations_1e14_per_cm2": {"Nb": 3.63, "Ti": 3.63}, "method": "Learned potentials made this structure. NEP89 quenched the two films, and PET-MAD relaxed them, and then, with every mass set to 25 u, melted the middle of the stack at 5000 K, held it at 3200 K for 4.5 ps, cooled it to 1400 K in 9 ps and then to 100 K, and relaxed it. r²SCAN at 500 eV (PAW, Γ point, dipole correction) then relaxed it for up to 12 steps, towards 0.12 eV/Å. Atoms tagged 0 stayed where the potentials put them, and those tagged 2 moved as one body. The undoped stacks' and crystalline oxides' values were calculated beforehand in the DFT code, with the same PAW files. A threshold shift is the vacuum step of a blank, which is the same stack with a layer of HfO₂, less this stack's.", "check_against_measurements": "This method missed its check: for six elements, differences between mean shifts were 0.32 V off, where 0.25 was allowed and predicting no change gives 0.44. That supports a large change's direction, and not its size. The other quantities are unchecked. No measured shift was compared for Nb. Measured with Ti alone, in other stacks: about +0.25 V for 1 nm of its oxide (Maeng et al., Applied Physics Letters 96, 082905, 2010).", "limits": "There is no silicon channel, gate metal or fixed charge, and the layer was put at the interface by hand. The potentials have no explicit long-range electrostatics. PET-MAD's energies favour large dipoles more than r²SCAN's do, so it probably exaggerates differences between layers. The slab's free faces can set its gap. The melt's height is fixed by an assumed volume for each oxide, which the added thickness mostly repeats.", "note": "This is one small glass. Its step scatters from glass to glass by 0.6 to 1.2 V, depending on the layer, so only the mean of many is a prediction. A state's shares are as the DFT code divides it among the atoms, and another division would give other shares.", "zero_of_the_shifts": "The blank only adds HfO₂ to HfO₂, which should shift nothing, yet its vacuum step lies 0.26 ± 0.05 V from that of the stack with no layer, for an unknown cause. So the zero of these shifts is unsure by about that much, and those from the blank were mostly more negative than the measured ones. This layer's mean shift is negative from the blank and positive from the stack with no layer, so the calculation doesn't show which way it moves a threshold.", "threshold_shift_of_all_cells_V": {"mean": -0.101, "standard_error": 0.06, "cells": 127, "mean_from_the_stack_with_no_layer": 0.162}, "r2SCAN": {"vacuum_step_hafnia_less_silica_eV": -0.348, "slab_gap_eV": 2.436, "highest_filled_state_shares": {"O": 0.95, "Si": 0.0, "Hf": 0.05, "Ti": 0.0, "Nb": 0.0}, "lowest_empty_state_shares": {"O": 0.2, "Si": 0.0, "Hf": 0.02, "Ti": 0.72, "Nb": 0.06}, "threshold_shift_V": -1.579, "largest_force_left_eV_per_angstrom": 0.076, "dopants": {"Nb": {"effective_coordination_number": 4.61, "oxygen_bond_angstrom": 1.918, "share_of_its_oxygens_on_Si": 0.14, "share_of_its_oxygens_on_Hf": 0.67}, "Ti": {"effective_coordination_number": 4.72, "oxygen_bond_angstrom": 1.904, "share_of_its_oxygens_on_Si": 0.37, "share_of_its_oxygens_on_Hf": 0.47}}, "Si_O_Si_bridges": 42, "oxygens_on_one_Si": 12, "O_O_bonds": 0}, "structure_from_the_learned_potentials": {"cell_angstrom": [10.5, 10.5, 29.0], "elements": "O O O O Si O O Si Si Si O O Si O O O O Si Si O O O O O Si Si O Si O O O O O Si Si Si O Si Si Si Si O O O O O O Si O O O O O O O O O O Si Si Si O O Si O O Si O O O Si O O O O O Hf O O Hf O O O O Hf O O O O O O O Hf O Hf O Hf O O Hf O O Hf Hf Hf Hf O Hf Hf O O Hf O O Hf O O O O O O Hf Hf O Hf O O O O O Hf Hf Hf O O Hf O Hf O O Hf O O O O O Ti Nb Nb O O O Ti O O O O O O O O O O O Ti Ti O O Nb Nb", "tags": "10110100000110001001000101100101011111111000110110010101111011101001000121111222212212211111221112221112111221121212212121112112121222221221122211111111111111111111111111", "positions_angstrom": [[2.328, 9.707, 9.854], [8.428, 9.501, 7.287], [1.222, 2.664, 9.549], [2.023, 6.072, 10.371], [6.46, 1.243, 5.81], [8.612, 7.991, 11.912], [7.334, 5.438, 5.527], [0.918, 10.482, 6.324], [5.293, 10.36, 8.055], [8.407, 6.592, 5.986], [3.147, 2.494, 5.893], [3.56, 6.207, 12.294], [7.432, 7.698, 10.826], [2.041, 4.934, 5.864], [6.105, 4.55, 7.777], [6.341, 0.931, 7.403], [4.943, 10.199, 9.627], [0.314, 2.493, 8.137], [7.405, 8.448, 7.982], [4.053, 9.408, 11.972], [0.814, 1.424, 7.047], [8.409, 8.034, 5.155], [5.873, 8.886, 7.594], [4.543, 5.086, 10.06], [0.693, 5.272, 6.731], [4.915, 0.878, 14.865], [3.941, 1.59, 13.786], [3.574, 0.929, 5.939], [9.287, 2.164, 8.53], [5.89, 2.777, 9.29], [3.861, 0.274, 7.414], [1.92, 1.781, 12.142], [2.281, 0.068, 5.426], [0.872, 9.431, 9.18], [3.813, 9.276, 10.369], [8.583, 5.161, 10.642], [9.446, 9.243, 14.238], [0.735, 6.439, 9.491], [7.604, 2.482, 9.323], [8.51, 9.26, 12.922], [9.276, 0.822, 10.74], [7.872, 6.982, 7.478], [10.147, 10.115, 5.376], [5.003, 0.852, 5.14], [6.086, 7.76, 11.694], [0.326, 7.984, 9.656], [0.218, 3.897, 7.396], [2.333, 1.358, 13.65], [9.965, 2.17, 11.323], [9.927, 5.966, 5.96], [1.153, 6.205, 7.959], [7.522, 6.255, 10.151], [7.592, 0.254, 5.15], [7.522, 4.021, 14.863], [3.555, 4.084, 7.904], [7.765, 1.112, 10.16], [4.01, 7.691, 9.987], [0.965, 7.427, 13.491], [0.974, 2.754, 11.205], [6.264, 4.364, 6.145], [3.61, 6.279, 10.68], [10.306, 10.493, 9.786], [10.032, 5.516, 10.036], [4.898, 4.13, 8.818], [8.071, 3.775, 10.114], [6.743, 2.852, 5.696], [3.355, 4.049, 6.278], [1.134, 4.165, 11.988], [0.94, 9.397, 7.528], [4.732, 4.597, 5.59], [8.635, 9.6, 5.678], [7.538, 8.701, 9.575], [4.565, 9.435, 22.044], [8.515, 0.48, 16.28], [2.538, 8.016, 15.775], [4.302, 0.943, 16.357], [8.156, 8.94, 15.907], [7.334, 0.688, 23.804], [2.036, 9.433, 21.838], [0.794, 2.435, 23.426], [7.334, 7.691, 23.816], [5.972, 4.844, 19.263], [7.334, 4.184, 23.81], [4.891, 4.189, 23.853], [2.409, 9.284, 19.632], [4.89, 7.683, 23.855], [4.569, 2.437, 22.039], [8.638, 7.771, 20.177], [6.64, 0.536, 18.295], [0.752, 0.002, 16.432], [3.087, 4.91, 18.042], [8.462, 9.171, 18.042], [6.039, 2.436, 23.433], [9.812, 9.434, 22.047], [4.292, 5.906, 19.309], [3.362, 7.612, 20.185], [7.267, 2.301, 19.528], [4.892, 0.688, 23.855], [7.285, 5.944, 21.855], [6.038, 9.435, 23.436], [9.184, 2.322, 18.466], [0.404, 9.573, 19.128], [9.873, 0.459, 17.868], [0.789, 5.936, 23.429], [2.371, 2.718, 19.679], [9.993, 7.79, 18.486], [6.227, 8.752, 16.562], [3.451, 7.685, 22.324], [6.033, 5.936, 23.436], [7.986, 6.967, 14.975], [5.3, 2.103, 19.682], [8.698, 7.687, 22.337], [1.042, 1.75, 18.176], [7.284, 9.437, 21.851], [7.471, 5.984, 19.779], [4.568, 5.937, 22.036], [10.146, 4.189, 23.857], [4.701, 9.762, 14.574], [2.087, 7.689, 23.802], [3.357, 2.228, 18.011], [9.814, 5.939, 22.043], [2.222, 6.14, 16.873], [7.003, 9.339, 19.62], [3.006, 0.739, 20.162], [3.454, 4.187, 22.321], [8.444, 4.073, 20.106], [4.952, 9.691, 19.464], [2.041, 2.438, 21.838], [6.148, 7.43, 19.448], [2.087, 4.182, 23.795], [0.908, 8.881, 14.87], [3.456, 0.686, 22.321], [8.702, 4.188, 22.336], [10.147, 0.687, 23.855], [9.816, 2.439, 22.043], [0.792, 9.433, 23.428], [7.035, 2.903, 17.399], [8.704, 0.687, 22.333], [2.087, 0.683, 23.792], [2.166, 5.133, 15.02], [1.79, 5.706, 13.134], [2.038, 5.942, 21.842], [10.145, 7.684, 23.86], [7.289, 2.441, 21.849], [8.251, 0.604, 20.18], [4.219, 6.948, 17.356], [5.299, 8.607, 13.084], [8.426, 5.396, 14.134], [4.751, 0.789, 18.475], [10.249, 4.937, 14.315], [1.769, 2.226, 15.007], [9.619, 2.817, 15.815], [7.682, 2.308, 15.915], [0.591, 4.633, 17.09], [3.488, 4.23, 20.299], [1.866, 10.352, 13.963], [1.38, 7.232, 18.359], [2.984, 10.066, 17.829], [7.04, 9.301, 13.639], [10.024, 8.092, 16.444], [8.945, 0.029, 12.093], [9.071, 5.863, 18.396], [6.398, 1.461, 14.854], [8.458, 5.192, 12.259], [2.262, 1.054, 16.88], [0.583, 3.698, 15.445], [5.006, 7.267, 14.424], [0.706, 3.986, 19.802], [9.916, 4.062, 18.592], [4.563, 8.175, 15.949]]}, "structure_after_r2SCAN": {"cell_angstrom": [10.5, 10.5, 29.0], "elements": "O O O O Si O O Si Si Si O O Si O O O O Si Si O O O O O Si Si O Si O O O O O Si Si Si O Si Si Si Si O O O O O O Si O O O O O O O O O O Si Si Si O O Si O O Si O O O Si O O O O O Hf O O Hf O O O O Hf O O O O O O O Hf O Hf O Hf O O Hf O O Hf Hf Hf Hf O Hf Hf O O Hf O O Hf O O O O O O Hf Hf O Hf O O O O O Hf Hf Hf O O Hf O Hf O O Hf O O O O O Ti Nb Nb O O O Ti O O O O O O O O O O O Ti Ti O O Nb Nb", "tags": "10110100000110001001000101100101011111111000110110010101111011101001000121111222212212211111221112221112111221121212212121112112121222221221122211111111111111111111111111", "positions_angstrom": [[2.349, 9.68, 9.852], [8.428, 9.501, 7.287], [1.256, 2.541, 9.507], [2.096, 6.031, 10.401], [6.46, 1.243, 5.81], [8.711, 7.884, 11.754], [7.334, 5.438, 5.527], [0.918, 10.482, 6.324], [5.293, 10.36, 8.055], [8.407, 6.592, 5.986], [3.147, 2.494, 5.893], [3.712, 6.29, 12.246], [7.484, 7.57, 10.745], [2.041, 4.934, 5.864], [6.105, 4.55, 7.777], [6.341, 0.931, 7.403], [4.949, 10.213, 9.626], [0.314, 2.493, 8.137], [7.405, 8.448, 7.982], [4.125, 9.221, 11.93], [0.814, 1.424, 7.047], [8.409, 8.034, 5.155], [5.873, 8.886, 7.594], [4.588, 5.082, 10.057], [0.693, 5.272, 6.731], [5.074, 0.594, 14.694], [4.069, 1.296, 13.625], [3.574, 0.929, 5.939], [9.287, 2.164, 8.53], [5.925, 2.778, 9.281], [3.861, 0.274, 7.414], [1.996, 1.5, 12.024], [2.281, 0.068, 5.426], [0.89, 9.388, 9.186], [3.846, 9.239, 10.342], [8.669, 5.081, 10.621], [9.571, 8.918, 14.096], [0.793, 6.39, 9.513], [7.642, 2.437, 9.33], [8.556, 9.053, 12.856], [9.261, 0.713, 10.783], [7.872, 6.982, 7.478], [10.147, 10.115, 5.376], [5.003, 0.852, 5.14], [6.142, 7.515, 11.604], [0.38, 7.93, 9.671], [0.218, 3.897, 7.396], [2.467, 1.003, 13.492], [10.027, 2.03, 11.356], [9.927, 5.966, 5.96], [1.153, 6.205, 7.959], [7.652, 6.158, 10.024], [7.592, 0.254, 5.15], [7.758, 3.548, 14.706], [3.555, 4.084, 7.904], [7.787, 1.053, 10.147], [4.037, 7.681, 9.837], [0.945, 7.045, 13.311], [1.059, 2.537, 11.156], [6.264, 4.364, 6.145], [3.694, 6.316, 10.625], [10.291, 10.403, 9.814], [10.142, 5.403, 10.055], [4.898, 4.13, 8.818], [8.127, 3.68, 10.185], [6.743, 2.852, 5.696], [3.355, 4.049, 6.278], [1.343, 3.941, 11.885], [0.94, 9.397, 7.528], [4.732, 4.597, 5.59], [8.635, 9.6, 5.678], [7.52, 8.659, 9.567], [4.696, 8.819, 21.814], [8.721, 0.084, 16.11], [2.622, 7.549, 15.52], [4.47, 0.668, 16.189], [8.268, 8.51, 15.738], [7.465, 0.072, 23.574], [2.167, 8.817, 21.608], [0.925, 1.819, 23.196], [7.465, 7.075, 23.585], [6.14, 4.236, 19.162], [7.465, 3.568, 23.58], [5.022, 3.573, 23.622], [2.614, 8.666, 19.348], [5.022, 7.067, 23.625], [4.7, 1.821, 21.809], [8.826, 7.165, 19.935], [6.791, 0.068, 18.088], [0.944, -0.45, 16.216], [3.599, 4.507, 17.611], [8.614, 8.643, 17.849], [6.17, 1.82, 23.202], [9.944, 8.818, 21.817], [4.504, 5.336, 19.148], [3.532, 7.032, 19.993], [7.447, 1.732, 19.396], [5.023, 0.072, 23.625], [7.416, 5.328, 21.625], [6.169, 8.819, 23.206], [9.349, 1.632, 18.432], [0.588, 9.007, 18.914], [10.054, -0.101, 17.713], [0.92, 5.32, 23.198], [2.385, 2.121, 19.523], [10.159, 7.235, 18.261], [6.356, 8.441, 16.466], [3.582, 7.069, 22.094], [6.164, 5.32, 23.206], [8.095, 6.516, 15.013], [5.458, 1.597, 19.508], [8.829, 7.071, 22.107], [1.206, 1.151, 17.994], [7.415, 8.821, 21.621], [7.663, 5.386, 19.541], [4.699, 5.321, 21.806], [10.277, 3.573, 23.627], [4.809, 9.488, 14.45], [2.218, 7.072, 23.572], [3.466, 1.73, 17.893], [9.945, 5.323, 21.813], [2.493, 5.75, 16.688], [7.134, 8.772, 19.396], [3.159, 0.12, 19.908], [3.585, 3.57, 22.09], [8.625, 3.501, 19.851], [5.116, 9.145, 19.226], [2.172, 1.822, 21.608], [6.316, 6.834, 19.26], [2.218, 3.566, 23.565], [1.028, 8.508, 14.71], [3.587, 0.07, 22.091], [8.833, 3.572, 22.105], [10.278, 0.071, 23.625], [9.948, 1.823, 21.813], [0.924, 8.817, 23.198], [7.307, 2.499, 17.281], [8.835, 0.071, 22.102], [2.218, 0.067, 23.562], [2.344, 4.735, 14.81], [1.98, 5.483, 12.981], [2.169, 5.326, 21.612], [10.276, 7.068, 23.629], [7.42, 1.825, 21.619], [8.354, -0.036, 20.01], [4.311, 6.783, 17.334], [5.299, 8.242, 13.048], [8.588, 5.011, 14.092], [4.915, 0.314, 18.316], [10.399, 4.494, 14.191], [1.88, 1.833, 14.868], [9.846, 2.68, 16.152], [7.912, 1.878, 15.806], [0.95, 4.307, 16.924], [3.527, 3.661, 20.022], [2.002, 9.992, 13.77], [1.591, 6.766, 18.194], [3.257, 9.496, 17.473], [7.136, 8.897, 13.642], [10.204, 7.683, 16.254], [8.85, -0.068, 12.127], [9.204, 5.288, 18.066], [6.576, 1.12, 14.708], [8.534, 5.146, 12.232], [2.453, 0.596, 16.679], [0.872, 3.419, 15.326], [5.068, 7.026, 14.453], [0.788, 3.407, 19.365], [9.977, 3.45, 18.144], [4.617, 8.006, 15.985]]}, "run_times": ["melt and quench of 2 cells with the learned potential PET-MAD, 64 runs (170 atoms): 3,146 to 6,176 s each on 4 vCPUs (AMD EPYC, Intel Xeon).", "r²SCAN relaxation, 128 runs (170 atoms): 121 to 944 s each on 16 vCPUs (AMD EPYC, Intel Xeon).", "HSE06 single point, 4 runs (170 atoms): 525 to 1,645 s each on 16 vCPUs (AMD EPYC, Intel Xeon)."]}